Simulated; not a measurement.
{"formula": "KI", "space_group": "Fm-3m", "property": "Seebeck coefficient against doping and temperature", "of": {"carriers": "holes"}, "method": {"name": "Boltzmann equation at a constant relaxation time, on r²SCAN's bands with spin–orbit coupling and without rVV10", "program": "The DFT code and BoltzTraP2 26.3.1", "known_error": "In our only tests with gaps over 1 eV in r²SCAN, on three oxides and TiCoSb, whose gaps reach 2.2 eV, it fell short of all 14 measured coefficients, typically by a third."}, "notes": ["BoltzTraP2 interpolated the bands from 38 k-points that symmetry leaves distinct, and misses further points near the edges by about 1 meV.", "Each mass is that of one parabolic band with as many holes and the same conductivity or Seebeck coefficient.", "While one sign of carrier conducts, the coefficient depends on how the relaxation time changes with energy, and not on its length. The second set of values has scattering in proportion to the density of states, which in doped crystals missed measurements by more, nearly always falling short, and sometimes had the wrong sign.", "Doping only moves the Fermi level in the static crystal's bands, which is crude at 10²¹ per cm³. Phonon drag and polarons are left out, and whether the crystal can be so doped or so heated isn't calculated.", "The remaining notes are on the crystal's structure and ground state.", "The gap of a halide in r²SCAN+rVV10 is typically 25 to 35% too narrow, by our tests.", "With spin–orbit coupling a gap in r²SCAN+rVV10 is usually too narrow, so it needn't be nearer the real one than the gap without."], "caution": "Some of these results are doubtful; see the notes after them.", "structure": {"cell": {"a": 7.005}, "sites": [["K", "4a", 0, 0, 0], ["I", "4b", 0.5, 0.5, 0.5]], "relaxed_in": "r²SCAN+rVV10", "starting_structure": "a measured one from the Crystallography Open Database"}, "values": {"net_doping_per_cm3": [1e+18, 1e+19, 1e+20, 1e+21], "seebeck_coefficient_microvolt_per_K": {"300 K": [613, 415, 224, 77], "600 K": [709, 511, 315, 140], "900 K": [767, 569, 372, 187]}, "seebeck_coefficient_with_scattering_by_density_of_states_microvolt_per_K": {"300 K": [555, 358, 172, 37], "600 K": [645, 447, 252, 79], "900 K": [698, 500, 303, 118]}, "conductivity_over_relaxation_time_1e18_per_ohm_m_s": {"300 K": [0.015, 0.15, 1.5, 13], "600 K": [0.013, 0.13, 1.3, 11], "900 K": [0.011, 0.11, 1.1, 9.7]}, "fermi_level_below_the_valence_band_top_eV": {"300 K": [-0.12, -0.06, 0.01, 0.13], "600 K": [-0.3, -0.18, -0.06, 0.1], "900 K": [-0.51, -0.33, -0.15, 0.06]}, "conductivity_mass_in_electron_masses": {"300 K": [1.9, 1.9, 1.9, 2.2], "600 K": [2.2, 2.2, 2.2, 2.5], "900 K": [2.6, 2.6, 2.6, 2.9]}, "seebeck_mass_in_electron_masses": {"300 K": [2.5, 2.5, 2.5, 2.7], "600 K": [2.7, 2.7, 2.7, 2.8], "900 K": [2.8, 2.8, 2.8, 2.8]}, "highest_power_factor_over_relaxation_time_1e10_W_per_m_K2_s": {"300 K": 8.8, "600 K": 22, "900 K": 34}, "doping_at_that_power_factor_per_cm3": {"300 K": 3e+20, "600 K": 9e+20, "900 K": 1e+21}, "seebeck_coefficient_at_that_power_factor_microvolt_per_K": {"300 K": 138, "600 K": 145, "900 K": 187}, "gap_of_these_bands_eV": 4.36}, "ground_state": {"method": "r²SCAN+rVV10", "program": "dft", "energy_above_hull_meV_per_atom": 0, "magnetic_order": "none"}, "notes_on_the_results": {"notes": ["The bands have a gap of 4.36 eV, against a gap of 4.68 eV without spin–orbit coupling.", "Within 0.3 eV of their top, the valence bands have maxima at Γ (one valley, shared by 2 bands).", "The highest power factor is sought among the dopings of 10¹⁷ to 10²¹ per cm³ that give the coefficient the carriers' own sign, and leave the Fermi level within 0.5 eV of the gap. At 900 K it is still rising at one of those limits.", "The remaining notes are on the crystal's structure and ground state.", "Only estimates put some other structures of this formula higher, so one may still be lower. They rest partly on a stored DFT result in the DFT code's r²SCAN, shifted by a fit to the scale of the DFT code's r²SCAN+rVV10, and partly on structures that a learned potential relaxed, and DFT didn't."]}, "run_times": {"this_property": ["r²SCAN single point, 2 runs (2 atoms): 3 s (5×5×5 k-mesh) and 5 s (432 k-points) on 4 vCPUs (AMD EPYC).", "r²SCAN single point with band energies, 2 runs (2 atoms, 5×5×5 k-mesh): 4 s (bands at 2 k-points) and 5 s (bands at 47 k-points) on 4 vCPUs (AMD EPYC).", "r²SCAN+SOC single point with band energies, 3 runs (2 atoms, 5×5×5 k-mesh): from 7 s (bands at 8 k-points) to 10 s (bands at 36 k-points) on 4 vCPUs (AMD EPYC), summing to 25 s.", "BoltzTraP2, band interpolation and Boltzmann transport (2 atoms, 4 bands, 38 irreducible k-points): 5 s on 4 vCPUs (AMD EPYC).", "BoltzTraP2, band interpolation and search for valleys (2 atoms, 4 bands, 38 irreducible k-points): 3 s on 4 vCPUs (AMD EPYC).", "Together these used 3.3 vCPU-minutes."]}}